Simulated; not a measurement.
{"formula": "Y2Ir3Pd2B4", "space_group": "Fmmm", "property": "optical response and colour of a metal", "method": {"name": "r²SCAN", "program": "dft", "known_error": "In our tests on 21 metals, its reflectance near 633 nm missed the measured one by 4 percentage points in the median, but by 19 to 28 in copper, TiN and AuAl₂, and in an earlier test by 38 in VN."}, "notes": ["The spectrum is that of independent particles, without local fields or spin–orbit coupling. The free electrons' damping isn't calculated, but taken as 0.1 eV. The transitions between bands are smeared by 0.1 eV, and their lifetimes, which would smooth peaks and dips, are left out.", "A reflectance is a flat surface's at normal incidence, and the colour is that of its mirror reflection in daylight. They and ε are means over polarisations. The film is free-standing and has that mean ε, and the sunlight is AM1.5G. The sphere is far smaller than the wavelength, and a value for a range is a mean over photon energy. The dip is the lowest clear local minimum from 390 to 750 nm, and its place is only rough.", "The lowest plasmon is taken as the first energy at which ε₁ rises through zero with an ε₂ under 2, or under 5 if that zero is sharp. The strongest peak of energy loss can lie far higher. Over 8 eV ε₁ often grazes zero, so the plasmon can be many eV wide, and another zero could have counted. Its energy hasn't been tested against measurement."], "structure": {"cell": {"a": 5.392, "b": 9.99, "c": 11.375}, "sites": [["Y", "8i", 0, 0, 0.3527], ["Ir", "4a", 0, 0, 0], ["Ir", "8f", 0.25, 0.25, 0.25], ["Pd", "8e", 0.25, 0.25, 0], ["B", "16m", 0, 0.1456, 0.1408]], "relaxed_in": "r²SCAN", "starting_structure": "a calculated one from the Open Quantum Materials Database"}, "values": {"unscreened_plasma_energy_of_free_electrons_eV": 3.1, "least_unscreened_plasma_energy_over_polarisations_eV": 2.89, "polarisation_of_plasmon_and_onset": "along a", "lowest_plasmon_eV": 17.61, "interband_onset_eV": null, "reflectance_percent": {"450 nm": 37, "550 nm": 46, "633 nm": 51, "650 nm": 51}, "permittivity_at_633_nm": {"ε1": 0.92, "ε2": 18}, "dip_in_reflectance": {"wavelength_nm": 400, "reflectance_percent": 35}, "interband_ε2": {"0.5 eV": 51, "0.75 eV": 38, "1 eV": 23, "1.25 eV": 18, "1.5 eV": 16, "2 eV": 17, "3 eV": 8.6, "5 eV": 8.9}, "colour_CIELAB": {"L*": 73, "a*": 2, "b*": 10, "C*": 10}, "sunlight_absorbed_by_an_opaque_piece_percent": 50, "daylight_through_a_10_nm_film_percent": 33, "width_of_hyperbolic_range_eV": 0.0, "absorption_of_a_small_sphere_in_water_um2_per_um3": {"400 to 700 nm": 17, "700 to 1350 nm": 6.8}, "mean_interband_ε2_from_800_to_2500_nm": 27}, "ground_state": {"method": "r²SCAN", "program": "dft", "energy_above_hull_meV_per_atom": 81, "magnetic_order": "none"}, "notes_on_the_results": {"notes": ["The free electrons' plasma energy is 3.10 eV (3.3 along a, 3.1 along b and 2.9 along c). The plasmon is given for light polarised along a, where the crystal conducts best. That polarisation's ε₁ first rises through zero at 0.96 eV, but with an ε₂ of 25 that is too damped to count as a plasmon. The lowest zero that is sharp, or has little loss, is the plasmon at 17.61 eV.", "Up to 8 eV, the mean ε₂ of the transitions between bands has a local peak of 12 at 3.6 eV. For light polarised along a, the ε₂ of the transitions between bands is already over 1 at 0.3 eV, the lowest energy that is looked at, so no onset is given. A clear window, in which it stays under 1 just above the plasmon, is looked for only where the plasmon lies under 5 eV.", "At 633 nm, by axis, ε is 1.2 + 12i along a, 0.58 + 22i along b and 1.0 + 20i along c. Depending on the polarisation, it reflects 44% along a, 55% along b and 53% along c, a contrast of 11 points.", "The absorption of a small sphere of it in water has no strong, clear peak between 0.5 and 5 eV, but rises to 44 μm² per μm³ by 5 eV. The sphere's plasmon needs ε₁ near −3.5 and a small ε₂.", "From 1.99 eV to 2.64 eV, ε₁ is negative for one polarisation and positive for another, and that is the widest of several such stretches. But to count as hyperbolic it has to be larger in size than ε₂ in both, and no such range is 0.05 eV wide. Within that stretch it comes nearest at 2.36 eV, where ε is 2.8 + 7.3i along a, −1.3 + 13i along b and 0.07 + 13i along c."]}, "run_times": {"this_property": ["r²SCAN single point with independent-particle optics (11 atoms, 8×8×8 k-mesh, 146 bands, k·p interpolation between the k-points): 1.9 min on 4 vCPUs (Intel Xeon)."]}}